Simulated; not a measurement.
{"formula": "Zr6WIr5", "space_group": "Immm", "property": "electric field gradients and quadrupole couplings", "method": {"name": "r²SCAN", "program": "dft", "known_error": "These runs use's own PAW data, which differ from the ground state's."}, "notes": ["The gradients are for atoms at rest. Vzz is the tensor's principal value of largest size. A coupling is the size of eQVzz/h, for the isotope's tabulated quadrupole moment Q (Stone, IAEA, INDC(NDS)-0833, 2021). A site's number counts its element's sites in the structure's order.", "Spin–orbit coupling is left out, which can move the gradients at and beside W and Ir. In our tests it moved some heavy elements' by next to nothing, and Bi's in Bi₂Se₃ by over half.", "We haven't compared a gradient at W with measurement, so the known error doesn't cover it."], "caution": "Some of these results are doubtful; see the notes after them.", "structure": {"cell": {"a": 4.637, "b": 6.643, "c": 13.962}, "sites": [["Zr", "4g", 0, 0.2517, 0], ["Zr", "8l", 0, 0.2489, 0.334], ["W", "2b", 0, 0.5, 0.5], ["Ir", "2c", 0.5, 0.5, 0], ["Ir", "4i", 0, 0, 0.162], ["Ir", "4j", 0.5, 0, 0.325]], "relaxed_in": "r²SCAN", "starting_structure": "a calculated one from the Alexandria database"}, "values": {"sites": {"Zr1": {"Vzz_1e21_V_per_m2": -2.38, "asymmetry": 0.29, "isotope": "91Zr", "quadrupole_coupling_size_MHz": 10.1, "highest_NQR_line_MHz": 2.99}, "Zr2": {"Vzz_1e21_V_per_m2": 1.2, "asymmetry": 0.65, "isotope": "91Zr", "quadrupole_coupling_size_MHz": 5.13, "highest_NQR_line_MHz": 1.44}, "W": {"Vzz_1e21_V_per_m2": -1.24, "asymmetry": 0.99}, "Ir1": {"Vzz_1e21_V_per_m2": -20.1, "asymmetry": 0.1, "Vzz_axis": "along b", "isotope": "191Ir", "quadrupole_coupling_size_MHz": 397, "highest_NQR_line_MHz": 199}, "Ir2": {"Vzz_1e21_V_per_m2": 6.31, "asymmetry": 0.23, "Vzz_axis": "along b", "isotope": "191Ir", "quadrupole_coupling_size_MHz": 124, "highest_NQR_line_MHz": 62.8}, "Ir3": {"Vzz_1e21_V_per_m2": 1.44, "asymmetry": 0.42, "Vzz_axis": "along c", "isotope": "191Ir", "quadrupole_coupling_size_MHz": 28.5, "highest_NQR_line_MHz": 14.6}}}, "ground_state": {"method": "r²SCAN", "program": "dft", "energy_above_hull_meV_per_atom": 101, "magnetic_order": "none"}, "notes_on_the_results": {"notes": ["At Ir2, a coarser mesh of k-points changes the gradient by 8%.", "At Ir3, a coarser mesh of k-points changes the gradient by 24%.", "By Löwdin's projections in the DFT code, Ir1's d orbitals hold 8.01 electrons, and dxy + dx²−y² − (dxz + dyz)/2 − dz² is +0.05, with z along the axis of Vzz; Ir2's d orbitals hold 8.00 electrons, and dxy + dx²−y² − (dxz + dyz)/2 − dz² is −0.06, with z along the axis of Vzz; Ir3's d orbitals hold 8.05 electrons, and dxy + dx²−y² − (dxz + dyz)/2 − dz² is +0.02, with z along the axis of Vzz. These counts move charge from anions to cations, so they compare only between sites with like neighbours, and to about 0.03 electron. A positive imbalance makes Vzz more positive, but uneven p orbitals, which aren't counted, often outweigh it.", "The gradient at Ir1, Ir2 and Ir3 is less sure than the known error says.", "At Zr1, Zr2 and W, a coarser mesh of k-points may change the gradient by up to a quarter, or by 0.04 × 10²¹ V/m² where it is small.", "Where the asymmetry is near 1, Vzz's sign and axis say little."]}, "run_times": {"this_property": ["r²SCAN single point with electric field gradients (12 atoms, 960 k-points): 3.2 min on 4 vCPUs (Intel Xeon).", "r²SCAN single point with electric field gradients on a coarser k-mesh as a check (12 atoms, 432 k-points): 76 s on 4 vCPUs (Intel Xeon).", "r²SCAN single point (12 atoms, 432 k-points): 10 s on 16 vCPUs (AMD EPYC).", "Together these used 21 vCPU-minutes."]}}